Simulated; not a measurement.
{"material": "ZrO2 with Ge on 3.12% of the cation sites and Ce on 3.12% of the cation sites, stress-free", "series": ["Fluorite oxides with 1 Ge on cation sites and 1 Ce on cation sites, in a cell of 32 formula units, stress-free: the host changes", "ZrO2 with 1 Ge on cation sites and 1 X on cation sites, in a cell of 32 formula units, stress-free: the element X changes", "ZrO2 with n Ge on cation sites and n Ce on cation sites, in a cell of 32 formula units, stress-free: the number n changes"], "method": "Plane-wave PAW DFT in our DFT code, with static nuclei, in a neutral periodic cell of 32 formula units, Zr30GeCeO64. Structures were searched with the learned potential PET-MAD, which also proposed the steps, and relaxed on r²SCAN+rVV10's forces at the k-point (¼, ¼, ¼). Values in r²SCAN, PBEsol and LDA are each relaxed again in that functional, on its own lattice, and HSE06's are single points on the r²SCAN+rVV10 structures. Energies, gaps and charges are taken on four k-points that include Γ, after a search for lower electronic states, which also tries spin in the main method, and in the others if the gap is narrow. A gap is between the last filled and the first empty level there, a defect's included. The smooth cutoff is centred at 570 eV, or 510 eV in HSE06. The cell's edges are free and its angles held. The polar phase's long axis is a, its polar and spacer layers alternate along b, and its polar axis is c. Space groups are those of the pure oxides. The starting state was tested for a plateau by relaxing its atoms further, towards 0.001 eV/Å, and then its cell if they moved, and any fall of over 0.5 meV per formula unit was kept. The reversed states and any minimum on a route weren't tested so. The cations are in one fixed quasi-random arrangement. Coordinations are Hoppe's effective ones, with their weighted bond lengths. The dopants' and vacancies' sites aren't searched again in the reversed state, so it can differ in energy. Uniform reversal is a climbing elastic band on which the rows of anions along c are held in step, as is the ions' net shift along a and b. The atoms are otherwise free. A barrier is its top over the starting state. That top wasn't tested for a second unstable direction, so a lower way may lie beside it. The polarisation is half the charge that a reversal moves along c, by Berry phases. Those phases, and the images' and the reversed state's energies, are at (¼, ¼, ¼). The steepest slope is the field along c at which the band's own path would run downhill throughout. Nothing is relaxed in a field, so it only estimates the intrinsic coercive field. Real films switch by nuclei and moving walls, at lower fields. The free path holds no atoms, and its barrier depends on the cell's size. It was searched with PET-MAD, on which its way between the saddles rests. The other methods have only the saddle that is highest in the main one.", "known_errors": ["The checks against measurements give mean differences, for r²SCAN+rVV10 unless another method is named. Our marks were set beforehand. A value's is in brackets, and changes between compositions or stresses have to be within 50% of their size, with 80% going the right way.", "The polarisation by the tetragonal route, against spontaneous ones inferred from Y-doped HfO2 films: 12% off on 3 values (mark 20%). This met our marks.", "That polarisation, against √3 times the remanent one of (111) HfO2 films with Ce, Y or Zr: 2.1 times as large on 5 values (mark 20%); the changes are 46% off; 2 of 2 go the right way. This missed our marks. A remanent value counts only the part of a film that is polar and switches.", "The steepest slope of a uniform reversal's energy against its polarisation, on the route where it's least, against the coercive fields along c of (111) HfO2 films with Ce, Y or Zr: 7.7 times as large on 5 values (mark 50%). This missed our marks. Films switch by nuclei and moving walls.", "Barriers have no measured values. Other dopants weren't checked, nor the effects of vacancies or strain.", "VASP's r²SCAN+rVV10 differs by 4% on 22 barriers (of 74 meV per formula unit on average).", "In undoped crystals, on 24 barriers (of 106 meV per formula unit on average), the differences from the RPA are 5% for r²SCAN+rVV10, 7% for r²SCAN, 5% for PBEsol, 9% for LDA and 12% for HSE06.", "The free path is searched twice, the second time harder, and the lower sound one is kept. ", "Our DFT code warns that the Berry phases' mesh is coarse, but 2×2×4 k-points changed 15 polarisations by 0.3% at most.", "Another quasi-random arrangement of the dopants changed 48 uniform barriers by 11% on average, and 37 meV per formula unit at most."], "starting_state": {"r²SCAN+rVV10": {"a_b_c_A": [5.287, 5.064, 5.091], "volume_per_cation_site_A3": 34.08, "by_element": {"Ge": {"coordination": 5.7, "bond_A": 1.934, "bader_charge_e": 2.5}, "Zr": {"coordination": 6.6, "bond_A": 2.143, "bader_charge_e": 2.69}, "Ce": {"coordination": 6.7, "bond_A": 2.261, "bader_charge_e": 2.41}, "O": {"coordination": 3.3, "bond_A": 2.135, "bader_charge_e": -1.34}}, "mean_anion_shifts_from_fluorite_A": {"tetragonal_along_a": 0.368, "polar_along_c": 0.26, "antipolar_along_c": 0.269}}, "gap_eV": {"r²SCAN+rVV10": 2.37, "HSE06": 3.99}}, "uniform_reversal": {"by the tetragonal structure": {"motion": "The threefold oxygens go back through their fluorite sites, and the same layers end polar.", "barrier_meV_per_formula_unit": {"r²SCAN+rVV10": 18.7, "r²SCAN": 16.8, "PBEsol": 20.0, "HSE06": 15.8}, "polarisation_uC_per_cm2": {"r²SCAN+rVV10": 47.4, "r²SCAN": 45.1, "PBEsol": 48.3, "LDA": 50.5}, "steepest_slope_as_a_field_there_and_back_MV_per_cm": {"r²SCAN+rVV10": [7.2, 7.6], "r²SCAN": [6.5, 6.2], "PBEsol": [7.4, 7.6]}, "reversed_state's_energy_meV_per_formula_unit": {"r²SCAN+rVV10": -5.0, "r²SCAN": -5.2, "PBEsol": -4.3, "LDA": -4.4}, "no_field": "In LDA the band takes another way, or is too irregular for one.", "r²SCAN+rVV10": {"tetragonal_minimum": "yes", "note": "A structure on the way lies below both polar states, so they're only metastable against it.", "anions'_mean_travel_against_the_cations_A": 0.516, "effective_charge_of_an_anion_over_that_travel_e": -1.95, "images": {"charge_switched_uC_per_cm2": [0.0, 6.3, 12.5, 19.4, 27.6, 36.5, 48.0, 59.0, 67.7, 75.1, 82.5, 88.6, 94.7], "energy_meV_per_formula_unit": [0.0, 5.0, 14.2, 18.7, 13.2, -0.8, -10.0, -2.3, 8.4, 12.0, 8.1, -0.4, -5.0], "largest_force_left_eV_per_A": 0.03}}, "top": {"r²SCAN+rVV10": {"a_b_c_A": [5.272, 5.092, 5.099], "volume_per_cation_site_A3": 34.22, "by_element": {"Ge": {"coordination": 4.0, "bond_A": 1.82, "bader_charge_e": 2.48}, "Zr": {"coordination": 6.3, "bond_A": 2.134, "bader_charge_e": 2.69}, "Ce": {"coordination": 7.0, "bond_A": 2.272, "bader_charge_e": 2.41}, "O": {"coordination": 3.1, "bond_A": 2.121, "bader_charge_e": -1.34}}, "mean_anion_shifts_from_fluorite_A": {"tetragonal_along_a": 0.332, "polar_along_c": 0.149, "antipolar_along_c": 0.127}}, "gap_eV": {"r²SCAN+rVV10": 2.53, "HSE06": 4.11}}}, "with the layers changing roles": {"motion": "The spacer layers turn polar as the polar ones turn into spacers. Halfway is the Pbcn structure, or the tetragonal one where the antipolar shift vanishes.", "barrier_meV_per_formula_unit": {"r²SCAN+rVV10": 23.4, "r²SCAN": 22.3, "PBEsol": 23.8, "HSE06": 22.9}, "polarisation_uC_per_cm2": {"r²SCAN+rVV10": 47.6, "r²SCAN": 45.3, "PBEsol": 48.6, "LDA": 50.8}, "steepest_slope_as_a_field_there_and_back_MV_per_cm": {"r²SCAN+rVV10": [8.0, 6.5], "r²SCAN": [7.6, 6.3], "PBEsol": [8.0, 6.8], "LDA": [7.7, 8.5]}, "reversed_state's_energy_meV_per_formula_unit": {"r²SCAN+rVV10": 1.5, "r²SCAN": 1.1, "PBEsol": 1.6, "LDA": 2.0}, "antipolar_shift_near_halfway_A": {"r²SCAN+rVV10": 0.01, "r²SCAN": 0.01, "PBEsol": 0.01, "LDA": 0.01}, "r²SCAN+rVV10": {"anions'_mean_travel_against_the_cations_A": 0.519, "effective_charge_of_an_anion_over_that_travel_e": -1.95, "images": {"charge_switched_uC_per_cm2": [0.0, 5.3, 9.5, 13.9, 19.1, 22.0, 32.9, 43.3, 56.4, 65.9, 73.3, 79.4, 85.0, 90.1, 95.3], "energy_meV_per_formula_unit": [0.0, 3.5, 10.1, 17.2, 22.5, 23.4, 15.9, 5.2, 7.4, 18.1, 21.5, 18.3, 11.4, 4.6, 1.5], "largest_force_left_eV_per_A": 0.07}}, "top": {"r²SCAN+rVV10": {"a_b_c_A": [5.262, 5.092, 5.095], "volume_per_cation_site_A3": 34.13, "by_element": {"Ge": {"coordination": 4.6, "bond_A": 1.872, "bader_charge_e": 2.49}, "Zr": {"coordination": 6.3, "bond_A": 2.134, "bader_charge_e": 2.69}, "Ce": {"coordination": 7.1, "bond_A": 2.276, "bader_charge_e": 2.41}, "O": {"coordination": 3.1, "bond_A": 2.125, "bader_charge_e": -1.34}}, "mean_anion_shifts_from_fluorite_A": {"tetragonal_along_a": 0.322, "polar_along_c": 0.132, "antipolar_along_c": 0.109}}, "gap_eV": {"r²SCAN+rVV10": 2.55, "HSE06": 4.13}}}, "across the cation planes": {"motion": "The threefold oxygens go on through a plane of cations, by the Pbcm structure. That moves charge the opposite way to the other two routes.", "barrier_meV_per_formula_unit": {"r²SCAN+rVV10": 133.5, "r²SCAN": 148.4, "PBEsol": 136.8, "LDA": 131.3, "HSE06": 169.9}, "polarisation_uC_per_cm2": {"r²SCAN+rVV10": 72.1, "r²SCAN": 73.7, "PBEsol": 71.7, "LDA": 71.4}, "steepest_slope_as_a_field_there_and_back_MV_per_cm": {"r²SCAN+rVV10": [14.2, 14.3], "r²SCAN": [15.1, 15.3], "PBEsol": [14.1, 14.4], "LDA": [14.4, 14.5]}, "reversed_state's_energy_meV_per_formula_unit": {"r²SCAN+rVV10": 1.6, "r²SCAN": 1.2, "PBEsol": 1.8, "LDA": 2.2}, "r²SCAN+rVV10": {"anions'_mean_travel_against_the_cations_A": 0.754, "effective_charge_of_an_anion_over_that_travel_e": -2.03, "images": {"charge_switched_uC_per_cm2": [0.0, 8.1, 18.8, 33.5, 52.2, 72.9, 91.5, 109.2, 124.2, 135.7, 144.1], "energy_meV_per_formula_unit": [0.0, 7.1, 34.2, 72.5, 113.5, 133.5, 116.5, 78.2, 37.3, 9.0, 1.6], "largest_force_left_eV_per_A": 0.04}}, "top": {"r²SCAN+rVV10": {"a_b_c_A": [5.29, 5.009, 4.996], "volume_per_cation_site_A3": 33.1, "by_element": {"Ge": {"coordination": 5.7, "bond_A": 1.948, "bader_charge_e": 2.48}, "Zr": {"coordination": 6.2, "bond_A": 2.129, "bader_charge_e": 2.67}, "Ce": {"coordination": 6.5, "bond_A": 2.266, "bader_charge_e": 2.4}, "O": {"coordination": 3.0, "bond_A": 2.111, "bader_charge_e": -1.33}}, "mean_anion_shifts_from_fluorite_A": {"tetragonal_along_a": 0.369, "polar_along_c": 0.63, "antipolar_along_c": 0.63}}, "gap_eV": {"r²SCAN+rVV10": 2.4, "HSE06": 4.0}}}}, "easiest_uniform_route": {"r²SCAN+rVV10": "by the tetragonal structure", "r²SCAN": "by the tetragonal structure", "PBEsol": "by the tetragonal structure", "HSE06": "by the tetragonal structure"}, "lowest_free_path_found": {"search": "PET-MAD relaxed 14 paths, towards 3 reversed states. The one that was kept, by its r²SCAN+rVV10 top, began as the route with the layers changing roles, taken as a moving front. It has 2 high summits in PET-MAD, of which r²SCAN+rVV10 refined 1.", "barrier_meV_per_formula_unit": {"r²SCAN+rVV10": 13.5, "r²SCAN": 11.8, "PBEsol": 15.3, "LDA": 14.2, "HSE06": 10.4}, "r²SCAN+rVV10": {"barrier_eV_per_cell": 0.43, "barrier_over_the_lowest_uniform_one": 0.72, "rows_of_oxygen_at_the_top": {"under a fifth of the way": 1, "on their way": 7, "over four fifths of the way": 8}}, "top": {"r²SCAN+rVV10": {"a_b_c_A": [5.271, 5.093, 5.1], "volume_per_cation_site_A3": 34.23, "by_element": {"Ge": {"coordination": 4.0, "bond_A": 1.8, "bader_charge_e": 2.49}, "Zr": {"coordination": 6.4, "bond_A": 2.136, "bader_charge_e": 2.69}, "Ce": {"coordination": 7.0, "bond_A": 2.276, "bader_charge_e": 2.42}, "O": {"coordination": 3.1, "bond_A": 2.121, "bader_charge_e": -1.34}}, "mean_anion_shifts_from_fluorite_A": {"tetragonal_along_a": 0.333, "polar_along_c": -0.16, "antipolar_along_c": 0.141}}, "gap_eV": {"r²SCAN+rVV10": 2.55, "HSE06": 4.13}}}, "changes": {"from": "ZrO2, stress-free", "the barrier to uniform reversal by the tetragonal structure, in meV per formula unit": {"r²SCAN+rVV10": -23.5, "r²SCAN": -24.0, "PBEsol": -21.5, "HSE06": -25.3, "methods_agree_on_the_sign": "yes among these, but there is no value in LDA"}, "the barrier to uniform reversal with the layers changing roles, in meV per formula unit": "Not compared, as the two cases' bands pass by different structures halfway.", "the barrier to uniform reversal across the cation planes, in meV per formula unit": {"r²SCAN+rVV10": 4.4, "r²SCAN": 6.0, "PBEsol": 2.0, "LDA": 0.6, "HSE06": 6.1, "methods_agree_on_the_sign": "too close to tell"}, "the barrier on the lowest free path found, in meV per formula unit": {"r²SCAN+rVV10": -28.7, "r²SCAN": -29.0, "PBEsol": -26.3, "LDA": -24.1, "HSE06": -30.5, "methods_agree_on_the_sign": "yes", "note": "The two paths lead to different reversed states, by different routes, which the methods can rank differently. The two paths differ in kind, as only one has its rows in step at its top."}, "the polarisation that reverses by the tetragonal structure, in μC/cm²": {"r²SCAN+rVV10": -6.3, "r²SCAN": -6.6, "PBEsol": -6.2, "LDA": -5.9, "methods_agree_on_the_sign": "yes"}, "the polarisation that reverses across the cation planes, in μC/cm²": {"r²SCAN+rVV10": 5.6, "r²SCAN": 5.9, "PBEsol": 5.5, "LDA": 5.3, "methods_agree_on_the_sign": "yes"}}, "r²SCAN+rVV10_structure_at_the_top_by_the_tetragonal_structure": {"cell_A": [[10.544, 0.0, 0.0], [0.0, 10.183, 0.0], [0.0, 0.0, 10.198]], "fractional_positions": {"Ge": "0.0078 0.9968 0.0151", "Zr": "0.0089 0.0058 0.5049; 0.9917 0.2384 0.2497; 0.9865 0.2456 0.7623; 0.0066 0.5038 0.0071; 0.0043 0.5038 0.5102; 0.9898 0.7442 0.2544; 0.9956 0.7538 0.7659; 0.2454 0.0072 0.2585; 0.2355 0.9994 0.7605; 0.2576 0.2444 0.0085; 0.2582 0.2420 0.5114; 0.2362 0.5029 0.7562; 0.2602 0.7433 0.0069; 0.2569 0.7497 0.5100; 0.5066 0.0046 0.0047; 0.5102 0.0084 0.5066; 0.4944 0.2466 0.2558; 0.4882 0.2499 0.7534; 0.5081 0.5041 0.0045; 0.5118 0.5089 0.5063; 0.4928 0.7482 0.2587; 0.4897 0.7458 0.7553; 0.7394 0.0014 0.2546; 0.7373 0.0092 0.7540; 0.7523 0.2495 0.0028; 0.7636 0.2457 0.5013; 0.7428 0.5026 0.2549; 0.7435 0.5092 0.7567; 0.7533 0.7509 0.0098; 0.7642 0.7472 0.5081", "Ce": "0.2457 0.5012 0.2646", "O": "0.1521 0.1445 0.1457; 0.1070 0.1369 0.3882; 0.1424 0.1408 0.6455; 0.0847 0.1082 0.8990; 0.0838 0.3890 0.1533; 0.1613 0.3910 0.4238; 0.0751 0.3990 0.6658; 0.1589 0.3743 0.9001; 0.1359 0.6459 0.1333; 0.1040 0.6387 0.3899; 0.1447 0.6405 0.6386; 0.1036 0.6226 0.8830; 0.0769 0.9060 0.1507; 0.1676 0.8951 0.4082; 0.0814 0.8963 0.6572; 0.1628 0.8692 0.8950; 0.3988 0.1113 0.1379; 0.3582 0.1208 0.3848; 0.3924 0.1148 0.6345; 0.3453 0.1116 0.8871; 0.3446 0.3538 0.1510; 0.4133 0.3657 0.4047; 0.3298 0.3560 0.6606; 0.4152 0.3561 0.9086; 0.3988 0.6192 0.1342; 0.3642 0.6269 0.3918; 0.3936 0.6136 0.6372; 0.3533 0.6103 0.8867; 0.3296 0.8569 0.1600; 0.4172 0.8663 0.4066; 0.3318 0.8577 0.6607; 0.4165 0.8558 0.9100; 0.6469 0.1336 0.1334; 0.6089 0.1365 0.3831; 0.6429 0.1412 0.6320; 0.5949 0.1385 0.8848; 0.5885 0.3908 0.1555; 0.6661 0.3936 0.4090; 0.5800 0.3996 0.6616; 0.6642 0.3986 0.9074; 0.6451 0.6333 0.1343; 0.6103 0.6377 0.3838; 0.6454 0.6391 0.6344; 0.6032 0.6394 0.8854; 0.5840 0.8910 0.1560; 0.6693 0.8956 0.4118; 0.5796 0.8967 0.6609; 0.6680 0.8992 0.9107; 0.9025 0.1018 0.1126; 0.8588 0.1145 0.3718; 0.8940 0.1188 0.6255; 0.8376 0.1387 0.8647; 0.8338 0.3458 0.1631; 0.9183 0.3553 0.4066; 0.8313 0.3613 0.6558; 0.9083 0.3686 0.9070; 0.8922 0.6076 0.1354; 0.8571 0.6148 0.3837; 0.8963 0.6211 0.6367; 0.8537 0.6316 0.8832; 0.8280 0.8450 0.1727; 0.9204 0.8554 0.4139; 0.8330 0.8586 0.6674; 0.9196 0.8769 0.9241"}}, "notes_on_the_results": {"doubts": ["In LDA the band by the tetragonal structure settled on another way than in r²SCAN+rVV10, so its top (22.5 meV per formula unit) isn't counted as this route's barrier."]}, "run_times": ["tighter r²SCAN+rVV10 relaxations of the phases in our DFT code, 12 runs (96 atoms): 50 to 75 s each on 8 vCPUs (AMD EPYC 9755).", "one route's r²SCAN+rVV10 relaxations and elastic bands in our DFT code, with starts and steps from PET-MAD, 3 runs (96 atoms): 761 to 1,505 s each on 8 vCPUs (AMD EPYC 9755).", "a search for paths with PET-MAD, and its r²SCAN+rVV10 saddles in our DFT code, 2 runs (96 atoms): 1,122 to 1,616 s each on 16 vCPUs (AMD EPYC 9755).", "r²SCAN+rVV10 single points in our DFT code, with a search for lower electronic states and Bader charges (96 atoms): 1,834 s on 8 vCPUs (AMD EPYC 9755).", "the phases, bands and saddle relaxed again in r²SCAN, in our DFT code, with steps from PET-MAD (96 atoms): 3,035 s on 8 vCPUs (AMD EPYC 9755).", "tighter r²SCAN relaxations of the phases in our DFT code (96 atoms): 201 s on 8 vCPUs (AMD EPYC 9755).", "r²SCAN single points in our DFT code, with a search for lower electronic states (96 atoms): 1,253 s on 8 vCPUs (AMD EPYC 9755).", "the phases, bands and saddle relaxed again in PBEsol, in our DFT code, with steps from PET-MAD (96 atoms): 1,072 s on 8 vCPUs (AMD EPYC 9755).", "tighter PBEsol relaxations of the phases in our DFT code (96 atoms): 219 s on 8 vCPUs (AMD EPYC 9755).", "PBEsol single points in our DFT code, with a search for lower electronic states (96 atoms): 623 s on 8 vCPUs (AMD EPYC 9755).", "the phases, bands and saddle relaxed again in LDA, in our DFT code, with steps from PET-MAD (96 atoms): 1,879 s on 8 vCPUs (AMD EPYC 9755).", "tighter LDA relaxations of the phases in our DFT code (96 atoms): 183 s on 8 vCPUs (AMD EPYC 9755).", "LDA single points in our DFT code, with a search for lower electronic states (96 atoms): 531 s on 8 vCPUs (AMD EPYC 9755).", "HSE06 single points in our DFT code, with a search for lower electronic states (96 atoms): 83 s on one H100.", "r²SCAN+rVV10 single points in our DFT code, with a search for lower electronic states and Berry phases (96 atoms): 2,406 s on 8 vCPUs (AMD EPYC 9755).", "r²SCAN single points in our DFT code, with a search for lower electronic states and Berry phases (96 atoms): 2,025 s on 8 vCPUs (AMD EPYC 9755).", "PBEsol single points in our DFT code, with a search for lower electronic states and Berry phases (96 atoms): 1,646 s on 8 vCPUs (AMD EPYC 9755).", "LDA single points in our DFT code, with a search for lower electronic states and Berry phases (96 atoms): 1,057 s on 8 vCPUs (AMD EPYC 9755).", "r²SCAN+rVV10 single points in our DFT code, with a search for lower electronic states, 2 runs (96 atoms): 257 to 266 s each on 8 vCPUs (AMD EPYC 9755)."]}